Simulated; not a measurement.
{"subject": "Diffusion of one W adatom on Ta(110) with Ge in a quarter of its top layer", "series": ["Adatoms on Ta(110) with Ge in a quarter of its top layer, in which the adatom changes", "W adatoms on Ta(110), with a solute in a quarter of its top layer, in which the solute changes"], "substrate": "The cell has Ta₆₀Ge₄ and one adatom, in 11.41 × 11.41 Å at 109°, and is 22.5 Å high. It was cut from the bcc crystal (a = 3.294 Å in r²SCAN+rVV10), with close-packed rows along x, and its lowest 32 atoms are held. The added element's arrangement is a chosen model, p(2×2), and wasn't compared with others, such as mixed, clustered or misfitted ones. The clean slab was relaxed in each semilocal method, also from one random shake, after which it distorted by up to 0.47 Å in RPBE (which lowers the cell by 0.05 eV). Each method keeps its own lowest structure, and the others' began from r²SCAN+rVV10's. The lowest site's slab was also relaxed without its adatom. That found nothing lower in PBEsol and RPBE. It ended under that clean slab, by 0.03 eV in r²SCAN+rVV10 (with atoms moved by up to 0.2 Å). So there adsorption energies count from that reconstructed layer, which this cell's size may select, and whose arrangement the site may or may not share. The clean surface's other values, the changes from it and the names of places are of the first structure. No other reconstruction was tried, whatever the real face does.", "method": {"r²SCAN+rVV10": "Plane-wave PAW in the DFT code, with a cutoff of 450 eV (the middle of a smooth one), 3 × 3 k-points centred on Γ, Gaussian smearing of 0.15 eV extrapolated to zero, and a dipole correction. Spin is collinear, with a free moment. Each site and saddle is converged to 0.03 eV/Å on DFT's own forces, and each saddle's DFT curvature along its path is negative or nearly zero, unless a doubt says otherwise. Forces had an SCF tolerance of 1e-6 eV an atom, which is looser than the default. Each energy had the default, and the program's search for lower electronic states.", "PBEsol": "Converged in the same way at its own lattice constant (-0.4%), with a cutoff of 420 eV. Its points began at r²SCAN+rVV10's, and it had no search of its own for other sites or paths.", "RPBE": "Converged in the same way at its own lattice constant (+1.4%), with a cutoff of 420 eV. r²SCAN+rVV10's points didn't give its barriers, so it had a search of its own, from those paths.", "search": "The learned potential PET-MAD-S v1.6.0 and then PET-OMAD-S v1.0.0, corrected to this case's 41 r²SCAN+rVV10 points, proposed the structures. From 13 unlike places it found 3 sites and traced 13 paths between sites, and 5 exchanges with one surface atom, of which DFT followed the lowest if it came within about 0.6 eV of the hops. Every energy here is DFT's, but which sites a saddle joins, and the stability of each point in other directions, rest on that corrected potential.", "left_out": "The energies have no zero-point or thermal part, and no spin–orbit coupling. The cell is neutral, and the surface has no defects but those named."}, "known_errors": ["No measurement on a strained, capped, alloyed or partly covered metal was compared. Against 87 measured barriers on flat faces, mostly of metals, r²SCAN+rVV10's median error is 26% (0.08 eV), more often too high than too low, which misses our mark of 20%. Between cases that share an adatom or a substrate and differ by over 0.1 eV, it has the right order in 169 of 186 pairs, with a mean error of 47% of the mean difference. The measurements have errors too, and those of different laboratories sometimes differ severalfold. On the 67 that all three have, the median errors are 25% in r²SCAN+rVV10, 26% in PBEsol and 19% in RPBE.", "Against 26 measured adsorption energies of metal atoms, nearly all on metals, r²SCAN+rVV10's median error is 26% (0.53 eV; always guessing the measured median gives 15%), and it binds too strongly in 21. That misses our mark of 10%.", "A harder search from other starts, begun on another potential, was made for 24 random cases of this sort. It changed none of 31 barriers by over 0.03 eV, and 2 more had a value in only one of the searches. Rearranged structures are only met by chance, and it met one over 0.1 eV below the usual search's lowest in 1 of those cases. In one its lowest site was 1.6 eV (20%) higher.", "In 15 random cases on flat metals, two more layers with a finer k-mesh and more vacuum changed barriers by a mean of 0.01 eV (2% of their mean size) and at most 0.03 eV, and adsorption energies by a mean of 0.04 eV (1% or less of their mean size) and at most 0.14 eV. In 1 case the larger cell gave no barrier. In one more the two cells' lowest sites were unlike structures, 2.8 eV apart.", "In 11 random cases on flat metals, a wider cell changed barriers by a mean of 0.01 eV (3% of their mean size) and at most 0.07 eV, and adsorption energies by a mean of 0.04 eV (1% of their mean size) and at most 0.11 eV. In one more the two cells' lowest sites were unlike structures, 1.1 eV apart."], "meanings": "An adsorption energy is from the clean slab and the free atom, and is negative where the atom binds. A barrier for hopping is the highest saddle on the lowest route that was found from the adatom's lowest site to a copy of it, less that site's energy. A structure counts as rearranged, and not as a site, if an atom of the slab has left its place, or if the adatom lies over 2 Å below where it would touch the slab from above (by covalent radii). In an exchange the adatom takes a surface atom's place, and that atom becomes the adatom. Its barrier also counts from the lowest site.", "doubts": ["Some of these results are doubtful; see the notes after them."], "energies_eV": {"barrier for hopping, in the easiest direction": {"r²SCAN+rVV10": 1.725, "PBEsol": 1.663, "RPBE": 1.407}, "barrier for exchange with a surface atom": {"r²SCAN+rVV10": 0.6, "PBEsol": 0.528, "RPBE": 0.409}, "adsorption energy": {"r²SCAN+rVV10": -6.504, "PBEsol": -7.291, "RPBE": -6.05}, "energy after an exchange, from the adatom's lowest site": {"r²SCAN+rVV10": -1.546}, "adsorption energy in the rearranged structure": {"r²SCAN+rVV10": -6.849}}, "agreement_between_methods": ["The barrier for hopping spans 0.318 eV among these 3 methods, or 20% of their mean size.", "The adsorption energy spans 1.241 eV among these 3 methods, or 19% of their mean size.", "Of the easiest hop and exchange, exchange is lower in r²SCAN+rVV10, PBEsol and RPBE.", "They agree on the sign of each energy that more than one of them gives."], "routes_in_r²SCAN+rVV10": {"barrier for hopping, in the easiest direction": "Routes of this height span the whole plane. On the corrected potential one of them has 4 moves, of 0.0, 2.6, 0.6 and 2.7 Å, and advances by (-5.7, 0.0) Å. A move of under 0.3 Å is the surface's own rearrangement, such as a dimer's flip.", "barrier for exchange with a surface atom": "On the corrected potential the Ge atom that is pushed out ends 3.4 Å from where the adatom was."}, "sites_and_saddles_in_r²SCAN+rVV10": {"lowest site": {"place": "a long bridge (the lattice's own site)", "nearest_neighbours_A": "1 Ge at 2.48, 1 Ta at 2.51, 1 Ta at 2.57, 1 Ta at 2.58", "height_over_the_clean_slab's_outermost_atom_A": 1.34, "most_displaced_atom_of_the_slab": "Ge, by 0.43 Å", "adatom's_Bader_charge_e": -0.53, "adatom's_Hirshfeld_moment_muB": 0.0, "atoms_around_the_adatom_A": "W 0.00 0.00 0.00; Ge -1.32 -1.51 -1.45; Ta 1.24 1.64 -1.43; Ta -1.71 1.35 -1.37; Ta 1.76 -1.28 -1.38; Ta 0.02 0.03 -3.55"}, "saddle of the hop": {"energy_over_the_lowest_site_eV": 1.725, "place": "0.4 Å from a short bridge", "nearest_neighbours_A": "1 Ta at 2.36, 1 Ta at 2.45", "height_over_the_clean_slab's_outermost_atom_A": 1.79, "most_displaced_atom_of_the_slab": "Ta, by 0.67 Å", "adatom's_Bader_charge_e": -0.49, "adatom's_Hirshfeld_moment_muB": 0.5, "cell's_moment_muB": 0.76, "adatom's_rough_share_of_the_motion_along_the_path": 0.92, "atoms_around_the_adatom_A": "W 0.00 0.00 0.00; Ta 1.37 0.33 -1.89; Ta -1.59 -0.20 -1.85; Ta 0.06 2.73 -1.76; Ta 1.33 -2.53 -1.85; Ge -1.41 -2.95 -1.56"}, "saddle of the exchange": {"energy_over_the_lowest_site_eV": 0.6, "nearest_neighbours_A": "1 Ge at 2.50, 1 Ta at 2.54, 1 Ta at 2.55, 1 Ta at 2.56, 1 Ta at 2.95", "height_over_the_clean_slab's_outermost_atom_A": 0.9, "most_displaced_atom_of_the_slab": "Ge, by 1.25 Å, with its neighbours 1 W at 2.50, 1 Ta at 2.63, 1 Ta at 2.65, 1 Ta at 2.79, 1 Ta at 2.83 Å", "adatom's_Bader_charge_e": -0.68, "adatom's_Hirshfeld_moment_muB": 0.33, "cell's_moment_muB": 0.29, "adatom's_rough_share_of_the_motion_along_the_path": 0.5, "atoms_around_the_adatom_A": "W 0.00 0.00 0.00; Ge 1.85 1.56 -0.64; Ta -1.56 -1.79 -0.92; Ta 1.44 -1.88 -0.95; Ta -2.08 1.13 -0.98; Ta -0.16 -0.10 -2.94; Ta -0.06 3.60 -1.05; Ta 2.64 -0.16 -3.07"}, "end of the exchange": {"energy_over_the_lowest_site_eV": -1.546, "nearest_neighbours_A": "1 Ge at 2.53, 3 Ta at 2.73, 2 Ta at 2.75, 1 Ta at 2.78, 2 Ta at 3.25", "height_over_the_clean_slab's_outermost_atom_A": -0.07, "most_displaced_atom_of_the_slab": "Ge, by 2.47 Å, with its neighbours 1 W at 2.53, 1 Ta at 2.55, 2 Ta at 2.82 Å", "place": "in the place of the atom that it pushed out", "adatom's_Bader_charge_e": -0.75, "adatom's_Hirshfeld_moment_muB": 0.0, "atoms_around_the_adatom_A": "W 0.00 0.00 0.00; Ge 1.01 1.43 1.83; Ta -0.93 -1.31 -2.21; Ta -2.73 -0.01 -0.04; Ta 0.90 -2.58 -0.04; Ta -0.83 2.62 0.06; Ta 2.75 0.09 0.06; Ta 0.98 1.39 -2.20; Ta -1.88 1.39 -2.26; Ta 1.94 -1.31 -2.26; Ta -1.93 -2.73 0.04; Ta 2.04 2.89 0.02"}, "other site 1": {"energy_over_the_lowest_site_eV": 0.292, "nearest_neighbours_A": "1 Ta at 2.46, 1 Ta at 2.51, 1 Ge at 2.61, 1 Ta at 2.72", "height_over_the_clean_slab's_outermost_atom_A": 1.11, "most_displaced_atom_of_the_slab": "Ge, by 1.33 Å, with its neighbours 1 Ta at 2.59, 2 Ta at 2.62, 1 Ta at 2.80, 1 Ta at 2.94, 1 Ta at 2.95 Å", "adatom's_Bader_charge_e": -0.63, "adatom's_Hirshfeld_moment_muB": 0.0, "cell's_moment_muB": 0.11, "atoms_around_the_adatom_A": "W 0.00 0.00 0.00; Ta -1.94 -1.02 -1.12; Ta 1.28 1.85 -1.13; Ge 2.12 -0.97 -1.18; Ta -1.64 1.85 -1.15; Ta 0.14 0.13 -3.07; Ta 0.18 -3.04 -1.27"}, "rearranged structure": {"energy_over_the_lowest_site_eV": -0.346, "nearest_neighbours_A": "1 Ta at 2.48, 1 Ta at 2.61, 2 Ta at 2.78, 1 Ta at 2.84, 1 Ge at 2.92, 2 Ta at 2.93", "height_over_the_clean_slab's_outermost_atom_A": -0.16, "most_displaced_atom_of_the_slab": "Ta, by 2.11 Å, with its neighbours 1 W at 2.48, 1 Ge at 2.56, 2 Ta at 2.68 Å", "adatom's_Bader_charge_e": -0.66, "adatom's_Hirshfeld_moment_muB": 0.0, "atoms_around_the_adatom_A": "W 0.00 0.00 0.00; Ta -1.09 -1.54 1.61; Ta 0.75 1.06 -2.26; Ta 2.76 -0.30 0.09; Ta -1.20 2.51 0.09; Ta -1.12 -1.58 -2.08; Ge 1.68 2.38 0.13; Ta 0.70 -2.84 0.10; Ta -2.91 -0.29 0.10; Ta -2.11 1.10 -2.15; Ta 1.74 -1.62 -2.15; Ge -2.25 -3.19 0.02"}}, "in_the_other_searches": {"RPBE": {"lowest site": {"place": "a long bridge (the lattice's own site)", "nearest_neighbours_A": "1 Ge at 2.52, 1 Ta at 2.54, 1 Ta at 2.61, 1 Ta at 2.62", "size_of_the_adatom's_moment_muB": 0.0}, "saddle of the easiest hop": {"place": "a short bridge", "nearest_neighbours_A": "1 Ta at 2.45, 1 Ta at 2.51", "size_of_the_adatom's_moment_muB": 0.0}}}, "clean_surface": {"work_function_eV": {"r²SCAN+rVV10": 4.37, "PBEsol": 4.36, "RPBE": 4.16}, "top_layer's_d_band_centre_from_the_Fermi_level_eV": {"r²SCAN+rVV10": {"Ta": 1.08}}}, "free_atom": {"moment_muB": {"r²SCAN+rVV10": 6.0, "PBEsol": 6.0, "RPBE": 6.0}, "note": "Each is that method's lowest state, while the real atom has 4 unpaired electrons (by ASE's table)."}, "notes_on_the_results": {"doubts": ["RPBE converged on a lower saddle than the one given, which the search's last paths don't include, so it may have missed a lower route.", "RPBE converged on a lower minimum than the one given, which the search's last paths don't include, so it may have missed a lower site.", "The search met a structure in which the atom has gone beneath the surface, or displaced or reacted with its atoms, and which is 0.35 eV lower in r²SCAN+rVV10 and 1.49 eV lower in RPBE. So any barriers are those of a metastable adatom, and the barrier to that structure, which wasn't calculated, may be lower.", "In RPBE a path between sites that is lower than the hop leads down into a rearranged structure, on the corrected potential. It wasn't counted as a hop, so the atom may well sink or react before it hops, and no rates are given.", "The separate search in RPBE gave a lower barrier for hopping in the easiest direction. Its saddle isn't quite r²SCAN+rVV10's, so the difference may be a missed path's, and not the functional's.", "At the saddle of the hop an atom far from the adatom has moved by 0.6 Å, so its energy probably depends on the cell's size.", "The clean slab takes another structure in RPBE than in r²SCAN+rVV10, so their values are for unlike surfaces."]}, "run_times": ["r²SCAN+rVV10 relaxation of a bulk metal in the DFT code (1 atoms): 12 s on 8 vCPUs (AMD EPYC).", "r²SCAN+rVV10 relaxation of a clean slab (64 atoms): 969 s on 16 vCPUs (AMD EPYC).", "search for sites and paths on the learned potential PET-MAD-S v1.6.0 (65 atoms): 1,216 s on 8 vCPUs (AMD EPYC).", "r²SCAN+rVV10 single points that steer the search in the DFT code, 10 runs (65 atoms): 20 to 43 s each on one H100.", "search for sites and paths on the learned potential PET-OMAD-S v1.0.0, corrected to the DFT points so far, 10 runs (65 atoms): 473 to 2,237 s each on 16 vCPUs (AMD EPYC, Intel Xeon).", "search for sites and paths on the learned potential PET-OMAD-S v1.0.0, corrected to the DFT points so far, 6 runs (65 atoms): 298 to 4,748 s each on 8 vCPUs (AMD EPYC, Intel Xeon).", "r²SCAN+rVV10 points that settle a minimum, and its search for lower states, in the DFT code, 4 runs (65 atoms): 66 to 109 s each on one H100.", "r²SCAN+rVV10 points that settle a saddle, and its search for lower states, in the DFT code, 2 runs (65 atoms): 111 to 119 s each on one H100.", "r²SCAN+rVV10 single point of a clean slab, with the search for lower states, in the DFT code (64 atoms): 1,210 s on 16 vCPUs (AMD EPYC).", "r²SCAN+rVV10 states of a free atom in the DFT code (1 atoms): 31 s on 8 vCPUs (AMD EPYC).", "r²SCAN+rVV10 single points for the adatom's vibrations in the DFT code, 2 runs (65 atoms): 31 to 73 s each on one H100.", "PBEsol relaxation of a bulk metal in the DFT code (1 atoms): 8 s on 8 vCPUs (AMD EPYC).", "PBEsol relaxation of a clean slab, 2 runs (64 atoms): 63 to 546 s each on 16 vCPUs (AMD EPYC, Intel Xeon).", "PBEsol single point of a clean slab, with the search for lower states, in the DFT code (64 atoms): 1,036 s on 16 vCPUs (Intel Xeon).", "PBEsol states of a free atom in the DFT code (1 atoms): 13 s on 8 vCPUs (AMD EPYC).", "PBEsol points that settle a minimum, and its search for lower states, in the DFT code, 2 runs (65 atoms): 42 to 49 s each on one H100.", "PBEsol points that settle a saddle, and its search for lower states, in the DFT code, 2 runs (65 atoms): 67 to 76 s each on one H100.", "RPBE relaxation of a bulk metal in the DFT code (1 atoms): 9 s on 8 vCPUs (AMD EPYC).", "RPBE relaxation of a clean slab, 2 runs (64 atoms): 120 to 936 s each on 16 vCPUs (AMD EPYC, Intel Xeon).", "RPBE single point of a clean slab, with the search for lower states, in the DFT code (64 atoms): 1,092 s on 16 vCPUs (Intel Xeon Platinum 8488C).", "RPBE states of a free atom in the DFT code (1 atoms): 13 s on 8 vCPUs (AMD EPYC).", "RPBE points that settle a minimum, and its search for lower states, in the DFT code, 15 runs (65 atoms): 44 to 87 s each on one H100.", "RPBE points that settle a saddle, and its search for lower states, in the DFT code, 20 runs (65 atoms): 42 to 116 s each on one H100.", "RPBE single points that steer the search in the DFT code, 31 runs (65 atoms): 12 to 27 s each on one H100.", "r²SCAN+rVV10 relaxation of a clean slab (64 atoms): 23 s on one H100.", "r²SCAN+rVV10 single point of a clean slab, with the search for lower states, in the DFT code (64 atoms): 45 s on one H100.", "PBEsol relaxation of a clean slab (64 atoms): 20 s on one H100.", "PBEsol single point of a clean slab, with the search for lower states, in the DFT code (64 atoms): 32 s on one H100.", "RPBE relaxation of a clean slab (64 atoms): 20 s on one H100.", "RPBE single point of a clean slab, with the search for lower states, in the DFT code (64 atoms): 27 s on one H100."]}